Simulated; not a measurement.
{"formula": "Sr2Mg3H10", "space_group": "C2/m", "property": "electric field gradients and quadrupole couplings", "method": {"name": "r²SCAN", "program": "dft", "known_error": "In our tests on 74 crystals, 83 quadrupole couplings of various elements lay typically 10% from the measured ones, and within 25% four times in five, though small ones can be far off."}, "notes": ["The gradients are for atoms at rest. Vzz is the tensor's principal value of largest size. A coupling is the size of eQVzz/h, for the isotope's tabulated quadrupole moment Q (Stone, IAEA, INDC(NDS)-0833, 2021). A site's number counts its element's sites in the structure's order.", "Our tests had no ²H.", "The remaining notes are on the crystal's structure and ground state.", "The gap in r²SCAN is typically 20 to 30% too narrow, by our tests."], "caution": "Some of these results are doubtful; see the notes after them.", "structure": {"cell": {"a": 17.508, "b": 5.68, "c": 7.419, "beta": 111.31}, "sites": [["Sr", "4i", 0.1161, 0, 0.7211], ["Sr", "4i", 0.2196, 0, 0.3145], ["Mg", "4g", 0, 0.2428, 0], ["Mg", "4i", 0.3251, 0, 0.9805], ["Mg", "4i", 0.4247, 0, 0.5515], ["H", "4e", 0.25, 0.25, 0], ["H", "4h", 0, 0.2695, 0.5], ["H", "4i", 0.0157, 0, 0.1886], ["H", "4i", 0.262, 0, 0.7124], ["H", "4i", 0.3645, 0, 0.2574], ["H", "4i", 0.4791, 0, 0.8224], ["H", "8j", 0.1134, 0.2291, 0.0277], ["H", "8j", 0.1534, 0.2561, 0.4825]], "relaxed_in": "r²SCAN", "starting_structure": "a calculated one from the Materials Project"}, "values": {"sites": {"Sr1": {"Vzz_1e21_V_per_m2": -3.82, "asymmetry": 0.07, "isotope": "87Sr", "quadrupole_coupling_size_MHz": 28.2, "highest_NQR_line_MHz": 4.7}, "Sr2": {"Vzz_1e21_V_per_m2": -0.76, "asymmetry": 0.83, "isotope": "87Sr", "quadrupole_coupling_size_MHz": 5.61, "highest_NQR_line_MHz": 0.881}, "Mg1": {"Vzz_1e21_V_per_m2": -0.61, "asymmetry": 0.7, "Vzz_axis": "along b", "isotope": "25Mg", "quadrupole_coupling_size_MHz": 2.93, "highest_NQR_line_MHz": 0.814}, "Mg2": {"Vzz_1e21_V_per_m2": 0.96, "asymmetry": 0.63, "Vzz_axis": "at 55° to the line to its nearest atom, an H", "isotope": "25Mg", "quadrupole_coupling_size_MHz": 4.62, "highest_NQR_line_MHz": 1.3}, "Mg3": {"Vzz_1e21_V_per_m2": 0.7, "asymmetry": 0.03, "Vzz_axis": "at 23° to the line to its nearest atom, an H", "isotope": "25Mg", "quadrupole_coupling_size_MHz": 3.38, "highest_NQR_line_MHz": 1.01}, "H1": {"Vzz_1e21_V_per_m2": 0.55, "asymmetry": 0.05, "isotope": "2H", "quadrupole_coupling_size_MHz": 0.038, "highest_NQR_line_MHz": 0.029}, "H2": {"Vzz_1e21_V_per_m2": -0.26, "asymmetry": 0.35, "isotope": "2H", "quadrupole_coupling_size_MHz": 0.018, "highest_NQR_line_MHz": 0.015}, "H3": {"Vzz_1e21_V_per_m2": -0.3, "asymmetry": 0.37, "isotope": "2H", "quadrupole_coupling_size_MHz": 0.02, "highest_NQR_line_MHz": 0.017}, "H4": {"Vzz_1e21_V_per_m2": 0.35, "asymmetry": 0.09, "isotope": "2H", "quadrupole_coupling_size_MHz": 0.024, "highest_NQR_line_MHz": 0.019}, "H5": {"Vzz_1e21_V_per_m2": 0.54, "asymmetry": 0.06, "isotope": "2H", "quadrupole_coupling_size_MHz": 0.037, "highest_NQR_line_MHz": 0.028}, "H6": {"Vzz_1e21_V_per_m2": -0.59, "asymmetry": 0.7, "isotope": "2H", "quadrupole_coupling_size_MHz": 0.041, "highest_NQR_line_MHz": 0.038}, "H7": {"Vzz_1e21_V_per_m2": 0.41, "asymmetry": 0.49, "isotope": "2H", "quadrupole_coupling_size_MHz": 0.028, "highest_NQR_line_MHz": 0.025}, "H8": {"Vzz_1e21_V_per_m2": 0.38, "asymmetry": 0.16, "isotope": "2H", "quadrupole_coupling_size_MHz": 0.026, "highest_NQR_line_MHz": 0.021}}}, "ground_state": {"method": "r²SCAN", "program": "dft", "energy_above_hull_meV_per_atom": 1, "magnetic_order": "none"}, "notes_on_the_results": {"notes": ["Where the asymmetry is near 1, Vzz's sign and axis say little."]}, "run_times": {"this_property": ["r²SCAN single point with electric field gradients (30 atoms, 120 k-points): 9 s on 16 vCPUs (AMD EPYC)."]}}